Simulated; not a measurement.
{"formula": "BiCu2O4", "space_group": "Fddd", "property": "Bader charges", "method": {"name": "r²SCAN+U (U = 3 eV on Cu), with Bader's analysis of the density", "program": "our DFT code", "known_error": "In our tests on over 100 crystals, our DFT code's and VASP's mean charges of an element differed by 0.01 e in the median, and by about 0.3 e at most, in perchlorates, where our DFT code's match a calculation with all the electrons."}, "notes": ["A Bader charge is not an oxidation state: in a salt it's usually smaller, and in an alloy it also counts how the atoms share the space.", "Our own script averages the atoms' charges, and gives any maximum of the density on a bond between two like atoms of a non-metal or metalloid to those atoms.", "Electrons between the atoms, as in an electride, count as an atom's unless the density has a maximum there.", "The values leave out spin–orbit coupling.", "The remaining notes are on the crystal's structure and ground state.", "r²SCAN+U can choose the wrong magnetic order, or give one to a crystal that really has none."], "caution": "The crystal's structure or ground state is in some doubt; see the notes after the results.", "structure": {"origin_choice": 2, "cell": {"a": 6.754, "b": 9.121, "c": 10.845}, "sites": [["Bi", "8a", 0.125, 0.125, 0.125], ["Cu", "16d", 0.5, 0.5, 0.5], ["O", "32h", 0.0342, 0.29, 0.9846]], "relaxed_in": "r²SCAN+U (U = 3 eV on Cu)", "starting_structure": "a calculated one from the Alexandria database"}, "values": {"mean_charges_e": {"Bi": 2.14, "Cu": 1.19, "O": -1.13}, "mean_basin_volumes_Å3": {"Bi": 15.5, "Cu": 9.5, "O": 12.2}}, "ground_state": {"method": "r²SCAN+U", "program": "our DFT code", "energy_above_hull_meV_per_atom": 113, "magnetic_order": "antiferromagnetic"}, "notes_on_the_results": {"notes": ["The remaining notes are on the crystal's structure and ground state.", "Another structure of this formula, one from our own calculations in space group I4_1/a, lies 93 meV per atom below the crystal.", "The crystal comes out as a metal with its U, which suits insulators: a U favours moments, and an order of charges or orbitals that would open a gap can be missed."]}, "run_times": {"this_property": ["Our DFT code, r²SCAN+U single point with Bader charges (28 atoms, 288 k-points, spin-polarised): 85 s on 16 vCPUs (AMD EPYC)."]}}